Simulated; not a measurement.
{"step": "HCOOH* → CHOH* + O*", "covered_by": "(EtCp)*, 3 in the cell, or 1.8 a nm²", "abbreviations": {"EtCp": "ethylcyclopentadienyl, C7H9"}, "face": "Ru(10-15)", "about": "Part of a network of reactions for the thermal atomic layer deposition of Ru on itself. The slab was cut from the crystal at rev-vdW-DF2's lattice (a = 2.711, c = 4.276 Å), and is 7.2 Å thick, with its lowest 50% of atoms held. It has narrow (0001) terraces, between steps of both close-packed sorts. In rev-vdW-DF2's tests of this slab with Cl, CO and an adatom, a finer k-mesh than the energies' moved an energy of adsorption by up to 0.01 eV (0.6%), a wider cell (where the site was the same) by 0.01 eV (0.6%), and more held layers by 0.13 eV (7.0%), where the percentages are of those energies' mean size.", "method": "Plane-wave PAW DFT in our DFT code. rev-vdW-DF2 made the structures and vibrations, from starts that learned potentials proposed, and r²SCAN+rVV10, optB88-vdW and RPBE are single points on those structures. optB88-vdW is close kin to rev-vdW-DF2, so their agreement shows little. RPBE has no dispersion, so it binds large fragments too weakly, to the slab and to each other. A star marks what is adsorbed. Energies are electronic, with no zero-point energy unless they say so. PET-MAD ran with D3 dispersion. The slab is Ru100, with its lowest 50 atoms held, in a cell of 1.69 nm² by 25 Å, with a dipole correction. Its k-mesh is 2×2 shifted for structures and 2×2 shifted for energies, which are extrapolated from a Gaussian smearing of 0.2 eV. Each energy had a search for lower electronic states. rev-vdW-DF2's also tested for a magnet, and the other methods have spin only where it found one. In a bond or a structure the slab's atoms are marked (s) and the layer's (l), and z is from the slab's highest atom under the layer alone. Atoms count as bonded within 1.22 times the sum of their covalent radii plus 0.1 Å, and hollows of different stacking aren't told apart. Wavenumbers are with the slab held still, so by the reduced mass the stretch of a bond to one of its atoms is too low, by up to about half where that atom is much the lighter. The layer is held still too, so the stretch of a heavy atom's bond to one of its light atoms can be several times too low. The layer's copies are spectators, and whatever the equation names is added to them. Every structure has that same count, which stay whole on the slab but are arranged anew, and its energy is taken against the layer alone, as its own search arranged it, which needn't be the lowest way. What is added can squeeze the spectators into the rest of a small cell, which can cost more than on a wide face at this coverage. Only a metal atom that is added, bare or in a complex, may bond to spectators, and not if one of its ligands is their like. Any other bond to one counts as another species, and so as another step. Whether such a layer would form, or last at a process's temperature, isn't tested here. Each reactant and product is at its lowest found, in a cell of its own with the whole layer.", "the_layer_alone_in_rev-vdW-DF2": {"copies_by_their_bonds": {"C to 1 Ru (×4)": 2, "C to 1 Ru (×5)": 1}}, "search": "The learned potential PET-MAD began 18 scans and 40 guesses with the bonds half made, tried tops in 64 further arrangements of the spectators, and refined the lowest. DFT tried 3 of its lowest paths, and a lower one may exist. Moves between sites, of the spectators too, are taken to be faster than the step.", "known_errors": ["Against 15 barriers of small molecules on Ru, Rh, Ir and NiAl, derived from measurements (three are those of functionals that match molecular beams, one of them RPBE), the mean absolute error was 0.41 eV (46% of the mean size) in rev-vdW-DF2, 0.50 (55%) in r²SCAN+rVV10, 0.35 (39%) in optB88-vdW and 0.16 (18%) in RPBE. On average rev-vdW-DF2 put the 7 from the gas 0.56 eV (77%) too low, the 5 splittings on the surface 0.29 eV (31%) too low and the 3 recombinations 0.28 eV (22%) too high. In rev-vdW-DF2, 29 differences between them of over 0.2 eV (0.87 on average) were 58% off, and 86% had the right sign. So rev-vdW-DF2 missed our pass mark (0.2 eV and 25%, with differences under 50% off and 85% right in sign). RPBE met it. Trends between faces are barely tested. No measured case had a halogen, a precursor or a large ligand, or was on Mo or a silicide.", "That check is of clean faces. Among spectators only two values were checked, water's binding among O on Ru and CO's barrier to burning among O on Rh (with 0.44 of a layer, against the measured 0.5), and the mean absolute error was 0.18 eV (20% of the mean size) in rev-vdW-DF2, 0.33 (37%) in r²SCAN+rVV10, 0.18 (21%) in optB88-vdW and 0.27 (30%) in RPBE. These are too few for a pass.", "A lower arrangement may exist. A fragment that is no step's reactant has seldom had such a start.", "Of 161 random states and tops on covered faces, a search twice as long from another seed found one lower by over 0.1 eV for 29 (18%), by 1.12 eV at most, and only a higher one for 25. It found one for 1 of the 2 that had none.", "In 14 random cases with no spin in the narrower cells, VASP's r²SCAN+rVV10 gave the saddles' heights over their two ends within 0.008 eV of this program's on average (1.0% of their mean size), and 0.04 eV at worst."], "outcome": "The top is a saddle that was converged on DFT's forces, with a negative curvature along its mode. DFT relaxations from its two sides gave the structures before and after it. Those could stop at 0.05 eV/Å, so either may be a shelf and no true minimum.", "top_above_the_reactants_eV": {"covered": {"rev-vdW-DF2": 0.84, "r²SCAN+rVV10": 0.93, "optB88-vdW": 0.82, "RPBE": 0.99, "range": "0.17 eV, 19% of their mean size (0.11 eV without RPBE)"}, "clean": {"rev-vdW-DF2": 0.75, "r²SCAN+rVV10": 0.86, "optB88-vdW": 0.74, "RPBE": 0.87}}, "top_above_the_free_molecule_eV": {"covered": {"rev-vdW-DF2": -0.48, "r²SCAN+rVV10": -0.62, "optB88-vdW": -0.51, "RPBE": 0.64, "range": "1.26 eV, 224% of their mean size (0.14 eV without RPBE)", "signs": "differ, but only by RPBE's"}, "clean": {"rev-vdW-DF2": -0.56, "r²SCAN+rVV10": -0.74, "optB88-vdW": -0.55, "RPBE": 0.35}}, "top_above_the_products_eV": {"covered": {"rev-vdW-DF2": 1.69, "r²SCAN+rVV10": 1.78, "optB88-vdW": 1.64, "RPBE": 1.7, "range": "0.14 eV, 8% of their mean size (0.14 eV without RPBE)"}, "clean": {"rev-vdW-DF2": 1.34, "r²SCAN+rVV10": 1.44, "optB88-vdW": 1.33, "RPBE": 1.44}}, "reaction_energy_eV": {"covered": {"rev-vdW-DF2": -0.84, "r²SCAN+rVV10": -0.85, "optB88-vdW": -0.81, "RPBE": -0.71, "range": "0.14 eV, 17% of their mean size (0.04 eV without RPBE)", "signs": "agree"}, "clean": {"rev-vdW-DF2": -0.59, "r²SCAN+rVV10": -0.57, "optB88-vdW": -0.59, "RPBE": -0.57}}, "rise_of_the_top_from_the_clean_face_eV": {"rev-vdW-DF2": 0.08, "r²SCAN+rVV10": 0.11, "optB88-vdW": 0.04, "RPBE": 0.29, "range": "0.25 eV, 192% of their mean size (0.07 eV without RPBE)", "signs": "agree"}, "rates": {"about": "By transition-state theory, at kT/h over the highest in free energy of the top and the two sides, with no tunnelling, diffusion or count of equivalent paths. Where two fragments meet, a constant is per site, and is to be multiplied by both coverages. The adsorbate's atoms vibrate harmonically on a rigid slab, with imaginary modes and those under 50 cm⁻¹ raised to that, which understates the entropy of what is loosely bound. They leave out the layer's own vibrations and the entropy of its arrangements.", "°C": [200, 300, 400], "forward": {"rev-vdW-DF2_zero_point_change_to_the_top_eV": -0.06, "rev-vdW-DF2_prefactor_over_the_top_at_300_°C_per_s": "4.2e+12", "log10_rate_constant_per_s": {"rev-vdW-DF2": [4.3, 5.8, 6.8], "r²SCAN+rVV10": [3.3, 5.0, 6.2], "optB88-vdW": [4.5, 5.9, 6.9], "RPBE": [2.7, 4.5, 5.7], "range": [1.8, 1.4, 1.2], "range_without_RPBE": [1.2, 0.9, 0.7]}}, "backward": {"rev-vdW-DF2_zero_point_change_to_the_top_eV": -0.01, "rev-vdW-DF2_prefactor_over_the_top_at_300_°C_per_s": "6.1e+12", "log10_rate_constant_per_s": {"rev-vdW-DF2": [-5.1, -1.9, 0.3], "r²SCAN+rVV10": [-6.1, -2.8, -0.4], "optB88-vdW": [-4.5, -1.5, 0.6], "RPBE": [-5.2, -2.0, 0.2], "range": [1.6, 1.3, 1.0], "range_without_RPBE": [1.6, 1.3, 1.0]}}, "from_the_gas": {"about": "Of an ideal gas that is trapped at every collision, and then either leaves or takes this step, on 15 sites a nm². It assumes a free way to where the path begins, which may be a ready hole in the layer, so the real chance may be orders of magnitude lower.", "collisions_per_site_and_s_at_10_Pa": [12000.0, 11000.0, 10000.0], "log10_chance_per_collision_if_the_way_in_is_free": {"rev-vdW-DF2": [0.0, -0.2, -0.5], "r²SCAN+rVV10": [0.0, 0.0, -0.1], "optB88-vdW": [0.0, -0.1, -0.4], "RPBE": [-10.8, -9.6, -8.7], "range": [10.8, 9.6, 8.6], "range_without_RPBE": [0.0, 0.2, 0.4]}}}, "in_rev-vdW-DF2": {"apart": {"HCOOH*": "O to 1 Ru (×2); C to 1 Ru", "CHOH*": "C to 2 Ru", "O*": "O to 2 Ru"}, "along_the_path": {"before": {"eV_against_the_top_on_the_structures_mesh": -0.58, "parting_O1–C2_Å": 1.37, "bonded": "O to 2 Ru; C to 1 Ru"}, "top": {"eV_against_the_top_on_the_structures_mesh": 0.0, "parting_O1–C2_Å": 1.93, "bonded": "O to 2 Ru; C to 1 Ru"}, "after": {"eV_against_the_top_on_the_structures_mesh": -1.27, "parting_O1–C2_Å": 2.9, "bonded": "O to 2 Ru; C to 2 Ru"}}, "at_the_top": {"bonds_to_the_slab_Å": {"O1–Ru(s)": [1.92, 2.07], "C2–Ru(s)": [2.02]}, "own_bonds_Å": {"C2–H3": 1.1, "C2–O4": 1.31, "O4–H5": 1.02}, "bader_charge_e": -0.75, "bader_charges_e": {"O1": -0.84, "C2": 0.62, "H3": 0.07, "O4": -1.1, "H5": 0.51}, "work_function_eV": {"the_layer_alone": 3.8, "with_it": 3.84}, "wavenumbers_cm-1": "269i 75 127 247 274 307 417 507 648 947 1156 1246 1340 2755 2993", "to_the_nearest_spectators_Å": ["O4–H(l) 2.51", "O4–H(l) 2.79", "H3–H(l) 3.11"], "structure_Å": "O1 0.00 0.00 1.46; C2 -0.11 -1.89 1.82; H3 0.39 -1.79 2.80; O4 -1.35 -2.31 1.99; H5 -1.77 -2.43 1.07; Ru(s) -0.61 1.12 0.03; Ru(s) 0.78 -1.35 0.10; H(l) -2.46 -4.54 2.20; H(l) -4.05 -2.84 2.41; H(l) 1.23 -4.63 3.74"}}, "notes": ["Some of the clean face's values are from a cell of another width."], "doubts": ["The barrier to getting through the layer from the gas has no estimate here, and may be what limits this step.", "Some of these results are doubtful; see the notes after them."], "notes_on_the_results": {"doubts": ["In rev-vdW-DF2 1 of 4 starts of HCOOH* didn't stay as they were. The lowest of those became COOH* + H*, 0.04 eV below the given state, which may be short-lived.", "In rev-vdW-DF2 1 of 5 starts of HCOOH* on the clean face didn't stay as they were. The lowest of those became COOH* + H*, 0.36 eV below the given state, which may be short-lived."]}, "run_times": ["a search for a fragment's layers with the learned potential PET-MAD (260 atoms): 8,901 s on 16 vCPUs (AMD EPYC).", "anneals by molecular dynamics, and relaxations with a learned potential, and not DFT (148 atoms): 145 s on one shared H100.", "relaxations with a learned potential, and not DFT (148 atoms): 2 s on one shared H100.", "rev-vdW-DF2 relaxation of a slab in our DFT code, 4 runs (148 atoms): 426 to 940 s each on 16 vCPUs (AMD EPYC).", "rev-vdW-DF2 single point on a slab in our DFT code, with a search for lower electronic states, 4 runs (148 to 153 atoms): 83 to 1,580 s each on 16 vCPUs (AMD EPYC, Intel Xeon).", "a search for a fragment's poses with the learned potential PET-MAD (105 atoms): 786 s on 16 vCPUs (AMD EPYC).", "a search for a step's saddles with the learned potential PET-MAD, 2 runs (105 to 153 atoms): 1,469 to 1,904 s each on 16 vCPUs (Intel Xeon).", "a search for a fragment's poses among spectators with the learned potential PET-MAD (153 atoms): 715 s on 16 vCPUs (Intel Xeon).", "rev-vdW-DF2 search for a saddle and its ends in our DFT code, with the learned potential PET-MAD choosing the steps (153 atoms): 1,717 s on 16 vCPUs (AMD EPYC).", "r²SCAN+rVV10 single point on a slab in our DFT code, with a search for lower electronic states, 2 runs (148 to 153 atoms): 333 to 705 s each on 16 vCPUs (AMD EPYC, Intel Xeon).", "optB88-vdW single point on a slab in our DFT code, with a search for lower electronic states, 2 runs (148 to 153 atoms): 131 to 184 s each on 16 vCPUs (Intel Xeon).", "RPBE single point on a slab in our DFT code, with a search for lower electronic states, 2 runs (148 to 153 atoms): 62 to 281 s each on 16 vCPUs (AMD EPYC, Intel Xeon).", "rev-vdW-DF2 force constants of an adsorbate by finite differences in our DFT code (153 atoms): 937 s on 16 vCPUs (AMD EPYC)."]}